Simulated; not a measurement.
{"formula": "Ca2PtSnO6", "space_group": "P2_1/c", "property": "point defect", "of": {"defect": "V on Sn's site"}, "method": {"name": "HSE06 supercell at one k-point, with the atoms held where r²SCAN left them after a search in PBEsol, and corrected for its size", "program": "VASP 6.6.1, with our DFT code for the band gap and the permittivities, and pydefect 0.10.1 for the correction", "known_error": "Twelve levels of V to Ni in five semiconductors, none an oxide or halide, lay 0.2 eV too near the valence band on average and up to 0.75."}, "notes": ["Charges from +1 to −1 were calculated, in a supercell of 80 atoms whose images lie 10.9 Å apart. There, at one mean-value k-point, away from Γ, VASP relaxed 14 defect structures with PBEsol, and then, with r²SCAN, the best at each charge that the defect held. A relaxation stops, often at its first step in the second functional, once it is predicted to gain under 4 meV more in the first or 8 meV in the second, and that gain is counted. One that runs out of steps may have up to 50 meV left. The size correction (after Kumagai and Oba) uses a static permittivity of 12.8 to 15.7 by axis.", "Where V has a partly filled d or f shell, its levels are less sure, since its structures and spins come from semilocal functionals, and a hybrid too can misplace such a shell.", "Only the nearest neighbours are listed, so longer bonds may be left out.", "In such a compound of Pt, HSE06's gap may be too wide as well as too narrow, and the levels' depths err with it.", "The remaining notes are on the crystal's structure and ground state.", "In our tests on compounds of Rh, Ir, Pd, Pt or Au with oxygen or a halogen, the gap in r²SCAN was typically 30 to 50% narrower than HSE06's, which may itself be too wide."], "values": {"host_band_gap_eV": 2.76, "stable_charges": [1, 0, -1], "transition_levels": [{"charges": "+1/0", "above_valence_band_eV": 0.78, "below_conduction_band_eV": 1.98}, {"charges": "0/-1", "above_valence_band_eV": 1.87, "below_conduction_band_eV": 0.89}]}, "structure": {"cell": {"a": 5.456, "b": 5.64, "c": 9.451, "beta": 124.56}, "sites": [["Ca", "4e", 0.2319, 0.0589, 0.7487], ["Pt", "2a", 0, 0, 0], ["Sn", "2d", 0.5, 0, 0.5], ["O", "4e", 0.1398, 0.2014, 0.4462], ["O", "4e", 0.245, 0.6999, 0.4441], ["O", "4e", 0.3537, 0.0382, 0.2471]], "relaxed_in": "r²SCAN", "starting_structure": "a calculated one from the Alexandria database"}, "ground_state": {"method": "r²SCAN", "program": "our DFT code", "energy_above_hull_meV_per_atom": 37, "magnetic_order": "none"}, "notes_on_the_results": {"notes": ["VASP then ran HSE06 on three of the defect's structures and on the perfect cell, with the atoms held. Those are the states that were stable in r²SCAN or might become so, with any other spin that lay lowest in PBEsol but that neither of the two could hold, and the hybrid hasn't tested any other charge. The valence-band top is the perfect cell's highest level, moved by r²SCAN's step from its k-point to the true top, and the gap of 2.8 eV is HSE06's by our DFT code. These values leave out spin–orbit coupling, which narrows the ground state's gap by 0.09 eV.", "As the Fermi level rises through the gap, the defect's charge goes from +1 to 0, then −1. (+1/0) lies 0.78 eV above the valence-band top and 1.98 eV below the conduction-band bottom. (0/−1) lies 1.87 eV above the valence-band top and 0.89 eV below the conduction-band bottom.", "Counting from the valence-band top, the study from r²SCAN's energies, in the same gap, has (+1/0) at 1.38 eV; (0/−1) at 2.10 eV.", "At a charge of +1, it has 6 O at 1.92 Å, where Sn had 6 O at 2.06 Å. At a charge of 0, with one unpaired electron and 89% of the atoms' spin on one V, it has 6 O at 1.94 to 1.97 Å, where Sn had 6 O at 2.06 Å. At a charge of −1, with two unpaired electrons and 87% of the atoms' spin on one V, it has 6 O at 1.98 to 2.02 Å, where Sn had 6 O at 2.06 Å."]}, "run_times": {"this_property": ["Our DFT code, r²SCAN single point (20 atoms, 36 k-points): 11 s on 4 vCPUs (AMD EPYC).", "Our DFT code, HSE06 single point with band energies (20 atoms, 40 k-points, bands at 2 k-points): 87 s on 16 vCPUs (AMD EPYC).", "Our DFT code, r²SCAN single point with band energies (20 atoms, 72 k-points, bands at 4 k-points): 14 s on 4 vCPUs (AMD EPYC).", "Our DFT code, r²SCAN DFPT Γ-point phonons, permittivity and Born charges with their ground state (20 atoms, 72 k-points, further k-points of its own for the field's response): 91 s on 16 vCPUs (AMD EPYC).", "pydefect, finite-size charge corrections, 15 runs: 2 to 3 s each on 4 vCPUs (AMD EPYC), summing to 33 s.", "Its runs, timed or not, include those on the perfect crystal, and the semilocal search for the defect's structures."]}}